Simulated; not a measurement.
{"formula": "Rb2NaCo(CN)6", "space_group": "P2_1/c", "property": "effective masses", "method": {"name": "r²SCAN without spin–orbit coupling or phonons, as the bare bands' conductivity masses, averaged over each edge's carriers at 300 K", "program": "The DFT code and BoltzTraP2 26.3.1"}, "notes": ["A carrier's mass is the harmonic mean over directions.", "The distance to the next band is the least at one k-point, among the states within 0.1 eV of the edge.", "A density-of-states mass gives the effective density of states at 300 K, and can lie under the conductivity mass where a band isn't parabolic.", "Values are capped at 50 mₑ. A heavier mass is only rough, and the interpolation's noise can make it far too light.", "Coordinates of k are in the reciprocal axes of the conventional cell.", "The remaining notes are on the crystal's structure and ground state.", "The gap in r²SCAN is typically 20 to 30% too narrow, by our tests.", "r²SCAN puts the magnetic metals Cr, Fe and Co too low in energy beside many of their compounds, so this crystal's energy above the hull may be too high."], "caution": "Some of these results are doubtful; see the notes after them.", "values": {"electron_mass_mₑ": 30, "electron_masses_by_direction_mₑ": {"at 9° from a": 22, "along b": 29, "at 9° from the normal to the ab plane": "over 50"}, "electron_density_of_states_mass_mₑ": 19, "effective_density_of_conduction_states_at_300_K_per_cm3": 2e+21, "conduction_bottom_at": "zone-boundary point k = (0.5, 0.5, −0.5)", "distance_to_the_next_conduction_band_eV": 0.0, "hole_mass_mₑ": 15, "hole_masses_by_direction_mₑ": {"at 4° from the normal to the ab plane": 14, "at 4° from a": 15, "along b": 16}, "hole_density_of_states_mass_mₑ": 15, "effective_density_of_valence_states_at_300_K_per_cm3": 1.5e+21, "valence_top_at": "Γ", "distance_to_the_next_valence_band_eV": 0.0}, "structure": {"cell": {"a": 7.199, "b": 7.654, "c": 12.594, "beta": 124.1}, "sites": [["Rb", "4e", 0.2237, 0.0731, 0.7484], ["Na", "2a", 0, 0, 0], ["Co", "2d", 0.5, 0, 0.5], ["C", "4e", 0.2563, 0.1349, 0.4676], ["C", "4e", 0.3279, 0.7033, 0.9608], ["C", "4e", 0.4, 0.0192, 0.3277], ["N", "4e", 0.1035, 0.2186, 0.4454], ["N", "4e", 0.2181, 0.6721, 0.4353], ["N", "4e", 0.3366, 0.0343, 0.2205]], "relaxed_in": "r²SCAN", "starting_structure": "a calculated one from the Materials Project"}, "ground_state": {"method": "r²SCAN", "program": "dft", "energy_above_hull_meV_per_atom": 46, "magnetic_order": "none"}, "notes_on_the_results": {"notes": ["Electrons, whose edge lies at the zone-boundary point k = (0.5, 0.5, −0.5): 22.1 mₑ at 9° from a, 29.1 along b and 53 at 9° from the normal to the ab plane, with a harmonic mean of 30.5. Their density-of-states mass, with all bands and valleys, is 18.8 mₑ. Two bands meet at the edge.", "The valence band comes within 0.02 eV of its top at the zone-boundary point k = (0.5, 0.5, −0.5) too."], "on_the_method": {"known_error": "We have no test on bands as narrow as its electrons' and holes', whose masses depend strongly on the functional, and whose real carriers often hop as small polarons."}}, "run_times": {"this_property": ["r²SCAN single point with band energies, 5 runs (32 atoms, 24 k-points): from 16 s (bands at 39 k-points) to 50 s (bands at 320 k-points) on 16 vCPUs (AMD EPYC), summing to 2.7 min.", "BoltzTraP2, band interpolation and Boltzmann transport (32 atoms, 10 bands, 236 irreducible k-points): 5 s on 4 vCPUs (Intel Xeon).", "Together these used 43 vCPU-minutes."]}}